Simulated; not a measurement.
{"formula": "KCdCrCl6", "space_group": "P-31c", "property": "band gap", "method": {"name": "HSE06, without phonons or spin–orbit coupling", "program": "dft", "known_error": "In our tests on 44 magnetic insulators of 3d metals, HSE06 missed the measured gap, mostly an edge of absorption, by 0.7 eV on average, and was usually too wide."}, "notes": ["Whether the gap is direct is judged in the zone of the magnetic cell, which is twice as large as the crystal's primitive cell and folds its bands.", "Excitations within a partly filled d shell can absorb light far below this gap.", "The remaining notes are on the crystal's structure and ground state.", "r²SCAN+U+rVV10 can choose the wrong magnetic order, or give one to a crystal that really has none."], "structure": {"cell": {"a": 6.506, "c": 13.22}, "sites": [["K", "2b", 0, 0, 0], ["Cd", "2c", "1/3", "2/3", 0.25], ["Cr", "2d", "2/3", "1/3", 0.25], ["Cl", "12i", 0.0302, 0.3823, 0.645]], "relaxed_in": "r²SCAN+U+rVV10 (U = 1 eV on Cr)", "starting_structure": "a calculated one from the Alexandria database"}, "values": {"band_gap_eV": 4.23, "gap_type": "direct", "least_direct_gap_eV": 4.23, "sizes_of_the_largest_moments_within_atomic_spheres_μB": {"Cr": 2.77}}, "ground_state": {"method": "r²SCAN+U+rVV10", "program": "dft", "energy_above_hull_meV_per_atom": 26, "band_gap_eV": 3.03, "magnetic_order": "antiferromagnetic"}, "run_times": {"this_property": ["HSE06 single point with band energies (36 atoms, 6 k-points, bands at 7 k-points, spin-polarised): 4.4 min on 32 vCPUs (Intel Xeon)."]}}